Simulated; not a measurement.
{"formula": "Cs4V2O3S4", "space_group": "Pnma", "property": "relaxed structure and formation energy", "method": {"name": "r²SCAN+rVV10", "program": "dft"}, "notes": ["The hull is built from a list of measured and predicted phases of these elements, in the same method. Most of those were relaxed by a learned potential and then loosely by DFT, which in a few left the potential's cell as it was.", "In our tests the cohesive energies of 22 transition metals missed by 0.4 eV per atom on average, and a compound carries its elements' errors in proportion.", "A label such as Cs1 counts that element's sites, in the structure's order.", "The formation energy is relative to bcc Cs, bcc V, O₂ molecules and orthorhombic S₈.", "Our list of phases has no other structure of this formula, so none was compared.", "In our tests on thirteen oxides of pentavalent V, the gap in r²SCAN was from 13% narrower than the measured one to 30% wider, and more often wider."], "structure": {"cell": {"a": 13.287, "b": 8.718, "c": 12.234}, "sites": [["Cs", "4c", 0.0615, 0.25, 0.1416], ["Cs", "4c", 0.1616, 0.25, 0.4362], ["Cs", "4c", 0.336, 0.25, 0.0025], ["Cs", "4c", 0.4108, 0.25, 0.6458], ["V", "8d", 0.1648, 0.053, 0.7505], ["O", "4c", 0.2021, 0.25, 0.7357], ["O", "8d", 0.2421, 0.0524, 0.206], ["S", "8d", 0.0315, 0.0152, 0.6541], ["S", "8d", 0.1352, 0.0055, 0.9202]], "relaxed_in": "r²SCAN+rVV10", "before_relaxation": {"source": "a measured one from the Crystallography Open Database", "space_group": "Pnma", "cell": {"a": 13.328, "b": 8.791, "c": 12.214}, "sites": [["Cs", "4c", 0.0577, 0.25, 0.1419], ["Cs", "4c", 0.1626, 0.25, 0.439], ["Cs", "4c", 0.3363, 0.25, 0.001], ["Cs", "4c", 0.4122, 0.25, 0.6477], ["V", "8d", 0.1654, 0.0536, 0.7516], ["O", "4c", 0.2034, 0.25, 0.7358], ["O", "8d", 0.2388, 0.055, 0.2072], ["S", "8d", 0.0328, 0.014, 0.6544], ["S", "8d", 0.1353, 0.0063, 0.9214]]}}, "values": {"formation_energy_eV_per_atom": -1.902, "energy_above_hull_meV_per_atom": 0, "cohesive_energy_eV_per_atom": 4.5, "band_gap_eV": 2.03, "gap_is_direct": false, "least_direct_gap_eV": 2.08, "density_g_per_cm3": 3.8, "volume_Å3_per_atom": 27.25, "magnetic_order": "none", "dimensions_of_bonding": 3, "is_polar": false, "nearest_neighbours_Å": {"V–O": 1.63, "V–S": 2.15, "Cs–O": 2.98}, "neighbours": {"Cs1": "2 O at 3.06 Å (69° apart) and 6 S (2 at 3.52, 2 at 3.58 and 2 at 3.62 Å) [CsO₂S₆ cube]", "Cs2": "3 O (2 at 3.47 and 1 at 3.70 Å) and 6 S (2 at 3.51, 2 at 3.63 and 2 at 3.78 Å) [2 more O at 4.41 Å]", "Cs3": "3 O (2 at 3.27 and 1 at 3.72 Å) and 6 S (2 at 3.45, 2 at 3.56 and 2 at 3.82 Å)", "Cs4": "3 O (1 at 2.98 and 2 at 3.41 Å) and 6 S (2 at 3.57, 2 at 3.60 and 2 at 3.75 Å)", "V": "2 O at 1.63 and 1.80 Å (107° apart) and 2 S at 2.15 Å [VO₂S₂ tetrahedron]", "O1": "2 V at 1.80 Å (146° apart) and 3 Cs (1 at 2.98, 1 at 3.70 and 1 at 3.72 Å)", "O2": "1 V at 1.63 Å and 4 Cs at 3.06 to 3.47 Å", "S1 and S2": "1 V at 2.15 Å and 6 Cs at 3.45 to 3.82 Å"}, "shortest_distances_of_other_pairs_Å": {"V–V": 3.43, "Cs–Cs": 3.84, "Cs–V": 3.91}, "lowest_mixture_of_other_formulas": [{"formula": "Cs3VS4", "space_group": "Pnma", "share_of_atoms": 0.615, "formation_energy_eV_per_atom": -1.453, "structure_is_from": "the Materials Project"}, {"formula": "CsVO3", "space_group": "Pbcm", "share_of_atoms": 0.385, "formation_energy_eV_per_atom": -2.592, "structure_is_from": "the Materials Project"}], "energy_above_that_mixture_meV_per_atom": -11}, "measured": ["Measured at an unlisted temperature: a = 13.328 Å, b = 8.791 Å and c = 12.214 Å (Emirdag-Eanes and Ibers, Journal of Alloys and Compounds 361, 66, 2003; COD 1533141). The relaxed volume is 1.0% smaller. In the measured cell, the relaxed fractional coordinates put every atom within 0.06 Å of its measured place.", "Measured: volume 27.52 Å³/atom (diffraction)."], "notes_on_the_results": {"notes": ["DFT reaches this structure both by itself and after a learned potential has taken the relaxation's first steps. No distortion of lower symmetry was looked for, except any that an order of spins or orbitals brings, so the crystal may be unstable against one.", "Through its 2 O and 2 S, V shares a corner with 1 V (V–O–V 146°). That count leaves out Cs.", "The relaxed crystal is itself among the listed phases, one from the Materials Project, and the Materials Project or the COD lists a sample in its space group.", "No moments survive from a start with parallel spins.", "The band gap is indirect, from Γ to the zone-boundary point k = (0, 0.5, 0.5). The least direct gap lies at a point near k = (0, 0.3, 0). Here k is in the reciprocal axes of the conventional cell."], "on_the_method": {"known_error": "On compounds with a large volume per atom in our tests, it missed measured formation enthalpies by 0.06 eV per atom and volumes by 1.7% on average. Its competing phases and elements may have used any of our builds. Put on one zero, their energies agreed within 0.13 meV per atom in nine of ten, but about one magnetic run in fifty ended in another state."}}, "run_times": {"relaxation_and_ground_state": ["The learned potential PET-OMat, first guess at the structure, which DFT may not use (52 atoms): 10 s on 4 vCPUs (Intel Xeon).", "r²SCAN+rVV10 single point, 3 runs (52 atoms): from 18 s to 25 s (both of those: 8 k-points, spin-polarised) on 16 vCPUs (AMD EPYC), summing to 67 s.", "r²SCAN+rVV10 relaxation, 2 runs (52 atoms, 8 k-points): 26 s (6 steps) and 34 s (7 steps) on 16 vCPUs (AMD EPYC).", "r²SCAN+rVV10 single point with band energies, 3 runs (52 atoms, 12 k-points): from 22 s (bands at 6 k-points) to 73 s (bands at 47 k-points) on 16 vCPUs (AMD EPYC), summing to 2.2 min.", "Together these used 70 vCPU-minutes."]}}